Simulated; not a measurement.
{"formula": "Ta2Co", "space_group": "I4/mcm", "property": "vacancy", "of": {"defect": "Ta vacancy", "ends_as": "Co on Ta's site beside a vacancy of Co", "charge": 0}, "method": {"name": "r²SCAN supercell, relaxed in a fixed cell", "program": "dft", "known_error": "In 25 pure metals the vacancy's energy was 0.3 eV from the measured one on average and up to 1.1 eV off; no alloy or metallic compound was checked, and of magnetic compounds only two oxides, whose O vacancies were 0.3 and 0.9 eV too high."}, "notes": ["Those differ slightly, which adds to the error of any difference between the runs, and can by itself fail a check.", "It is in a supercell of 48 atoms that repeats every 9.9 Å.", "In the compound the chemical potential of Ta is at most its element's, and wherever it is lower, the vacancy costs less by as much.", "The values leave out spin–orbit coupling."], "caution": "Some of these results are doubtful; see the notes after them.", "values": {"formation_energy_with_its_atom_put_in_its_element_eV": 3.36, "the_same_with_no_atom_moved_eV": 4.2, "element_as": "bcc Ta (space group Im-3m)", "change_of_net_moment_muB": null}, "structure": {"cell": {"a": 6.079, "c": 4.965}, "sites": [["Ta", "8h", 0.1614, 0.6614, 0], ["Co", "4a", 0, 0, 0.25]], "relaxed_in": "r²SCAN", "starting_structure": "a measured one from the Crystallography Open Database"}, "ground_state": {"method": "r²SCAN", "program": "dft", "energy_above_hull_meV_per_atom": 0, "magnetic_order": "none"}, "notes_on_the_results": {"notes": ["Relaxing moves the nearest atoms: 4 Co by 0.03 to 2.53 Å inwards; 3 Ta by 0.14 Å inwards on average. One Co atom moves into the empty site and leaves its own, so the defect is an antisite beside a vacancy of Co. The distances that shorten by 0.4 Å or more, to under 3.6 Å, are 1 Co–Ta from 4.32 to 2.60 Å, 1 Co–Ta from 4.37 to 2.81 Å, 1 Co–Co from 4.96 to 2.59 Å, 1 Co–Co from 4.30 to 2.60 Å, 2 Co–Ta from 4.34 to 3.17 Å, 2 Co–Ta from 5.60 to 3.24 Å and 1 more, which may include new bonds.", "A learned potential (PET-OMat) gave DFT its first guess. It also pushed the atoms around this vacancy to look for other minima, and the lowest that it reached in that way led DFT to a higher form. The potential also relaxed nearby atoms of other elements into the empty site. Only its lowest result was a further starting structure for DFT, with one Co moved in from 2.6 Å away. That led to the lowest form. A form with the site still empty could persist behind a barrier, which wasn't calculated. Such a search can miss a still lower form. Also relaxed: the same site from its first guess, 0.38 eV higher (its largest move is Ta's 0.32 Å); the same site from a pushed guess, 0.53 eV higher (its largest move is Ta's 1.39 Å and its shortest new contact is Co–Ta at 3.19 Å). Part of that comparison is only on the relaxation's coarser k-points.", "It came out with a moment of 1.5 μB, which isn't settled, since r²SCAN gives false moments to some non-magnetic metals."]}, "run_times": {"this_property": ["The learned potential PET-OMat, relaxations of a supercell with a vacancy (47 atoms, 1 defect position): 22 s on 16 vCPUs (AMD EPYC).", "r²SCAN relaxation in a fixed cell, 3 runs (47 atoms, 3×3×3 k-mesh): from 2.6 min (5 steps) to 7.0 min (6 steps) on 16 vCPUs, summing to 13 min.", "r²SCAN single point, 8 runs (47 atoms): from 72 s (3×3×3 k-mesh) to 9.8 min (3×3×3 k-mesh, spin-polarised) on 16 vCPUs, summing to 43 min.", "r²SCAN single point, 2 runs (6 atoms): 3 s (6×6×6 k-mesh) and 10 s (1,536 k-points) on 4 vCPUs (AMD EPYC).", "r²SCAN relaxation in a fixed cell, 3 runs (3×3×3 k-mesh): from 67 s (47 atoms, 4 steps) to 6.9 min (47 atoms, spin-polarised, 7 steps) on 16 vCPUs (Intel Xeon), summing to 11 min.", "r²SCAN single point, 3 runs (47 atoms, 3×3×3 k-mesh, spin-polarised): 2.7 to 5.9 min each on 16 vCPUs (Intel Xeon), summing to 14 min.", "r²SCAN single point (47 atoms, 192 k-points, spin-polarised): 5.0 min on 32 vCPUs (Intel Xeon).", "Together these used 24 vCPU-hours.", "Its runs, timed or not, include those on the perfect crystal, but not any shared ones behind its element's energy.", "Besides those, the learned potential PET-OMat, relaxations with an atom of another element moved into the empty site: 4 min on 16 vCPUs (AMD EPYC), for 64 vacancies at once."]}}